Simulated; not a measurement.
{"formula": "Mg2Au5Ge", "space_group": "Cmmm", "property": "optical response and colour of a metal", "method": {"name": "r²SCAN", "program": "dft", "known_error": "In our tests on 21 metals, its reflectance near 633 nm missed the measured one by 4 percentage points in the median, but by 19 to 28 in copper, TiN and AuAl₂, and in an earlier test by 38 in VN."}, "notes": ["The spectrum is that of independent particles, without local fields or spin–orbit coupling. The free electrons' damping isn't calculated, but taken as 0.1 eV. The transitions between bands are smeared by 0.1 eV, and their lifetimes, which would smooth peaks and dips, are left out.", "A reflectance is a flat surface's at normal incidence, and the colour is that of its mirror reflection in daylight. They and ε are means over polarisations. The film is free-standing and has that mean ε, and the sunlight is AM1.5G. The sphere is far smaller than the wavelength, and a value for a range is a mean over photon energy.", "r²SCAN puts the filled d bands of Au too high, so any transitions from them begin too low, in a true metal by some tenths of an eV.", "The lowest plasmon is taken as the first energy at which ε₁ rises through zero with an ε₂ under 2, or under 5 if that zero is sharp."], "structure": {"cell": {"a": 7.904, "b": 8.402, "c": 4.203}, "sites": [["Mg", "4i", 0, 0.2646, 0], ["Au", "2c", 0.5, 0, 0.5], ["Au", "4f", 0.25, 0.25, 0.5], ["Au", "4g", 0.2374, 0, 0], ["Ge", "2d", 0, 0, 0.5]], "relaxed_in": "r²SCAN", "starting_structure": "a calculated one from the Alexandria database"}, "values": {"unscreened_plasma_energy_of_free_electrons_eV": 6.93, "least_unscreened_plasma_energy_over_polarisations_eV": 6.27, "polarisation_of_plasmon_and_onset": "along a", "lowest_plasmon_eV": null, "interband_onset_eV": null, "reflectance_percent": {"450 nm": 72, "550 nm": 75, "633 nm": 79, "650 nm": 79}, "permittivity_at_633_nm": {"ε1": -21, "ε2": 16}, "interband_ε2": {"0.5 eV": 97, "0.75 eV": 93, "1 eV": 51, "1.25 eV": 34, "1.5 eV": 28, "2 eV": 15, "3 eV": 7.1, "5 eV": 4.4}, "plasmonic_quality_−ε1/ε2_at_633_nm": 1.3, "colour_CIELAB": {"L*": 90, "a*": 0, "b*": 3, "C*": 3}, "sunlight_absorbed_by_an_opaque_piece_percent": 21, "daylight_through_a_10_nm_film_percent": 23, "width_of_hyperbolic_range_eV": 0.0, "absorption_of_a_small_sphere_in_water_um2_per_um3": {"400 to 700 nm": 14, "700 to 1350 nm": 2.1}, "mean_interband_ε2_from_800_to_2500_nm": 59}, "ground_state": {"method": "r²SCAN", "program": "dft", "energy_above_hull_meV_per_atom": 93, "magnetic_order": "none"}, "notes_on_the_results": {"notes": ["The free electrons' plasma energy is 6.93 eV (7.4 along a, 6.3 along b and 7.0 along c). The plasmon is given for light polarised along a, where the crystal conducts best. That polarisation's ε₁ first rises through zero at 8.73 eV, but with an ε₂ of 2.5 that is too damped to count as a plasmon. With such a loss a zero counts only if its width is under a fifth of its energy, and this one's width is more than that energy. That polarisation has no plasmon up to 21 eV.", "For light polarised along a, the ε₂ of the transitions between bands is already over 1 at 0.3 eV, the lowest energy that is looked at, so no onset is given.", "At 633 nm, depending on the polarisation, it reflects 79% along a, 81% along b and 76% along c, a contrast of 5 points.", "The absorption of a small sphere of it in water has no strong, clear peak between 0.5 and 5 eV, but rises to 105 μm² per μm³ by 5 eV. The sphere's plasmon needs ε₁ near −3.5 and a small ε₂."]}, "run_times": {"this_property": ["r²SCAN single point with independent-particle optics (8 atoms, 448 k-points, 112-point k-mesh for the optics, 108 bands, k·p interpolation between the k-points): 51 s on 4 vCPUs (AMD EPYC)."]}}